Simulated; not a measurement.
{"formula": "Li4Ga3Si3O12Br", "space_group": "P-43n", "property": "surface energy and band edges", "of": {"face": "(2 1 1)", "terminations": ["O, with O at 0.15 Å, half a plane of Li at 0.54 Å, Li (out of LiO) at 0.79 Å and GaSiO at 0.93 Å beneath it as cut", "O (out of LiO), with half a plane of Li at 0.22 Å and O at 0.96 Å beneath it as cut"]}, "method": {"name": "r²SCAN on a slab, with HSE06 for the band edges that are marked so", "program": "dft", "known_error": "In our tests on ten faces, ionisation energies were on average 0.4 eV off in HSE06 and 0.8 in r²SCAN, and up to 1.1 and 1.7 too low (MgO), and seven faces' affinities 0.3 and 0.4 eV off on average, and up to 0.9 and 1.2; the surface energy is untested."}, "notes": ["The cut parts groups that share a corner in the crystal, and leaves the bridging O on only one of them. Such a face may bond again in a way that wasn't found, and lie much lower.", "The band edges are the crystal's own, and leave out the face's states in the gap, which either side may hold.", "The cut isn't flat, but goes round some atoms.", "The cut breaks 4.5 Ga–O (1.83 Å), 4.5 Li–O (1.99 Å) and 2.2 Li–Br (2.64 Å) bonds per nm², for the two new faces together.", "The slab's two sides differ, so its energy and stress are their means, and any pair of numbers is in the order of the terminations.", "The slab is bare and stoichiometric. A learned potential (PET-OMat) chose its cut and starting positions, from which r²SCAN relaxed it, with its middle held. A reconstruction may have been missed.", "The remaining notes are on the crystal's structure and ground state.", "The gap in r²SCAN is typically 20 to 30% too narrow, by our tests."], "caution": "Some of these results are doubtful; see the notes after them.", "structure": {"cell": {"a": 8.551}, "sites": [["Li", "8e", 0.1785, 0.1785, 0.1785], ["Ga", "6c", 0.25, 0.5, 0], ["Si", "6d", 0.25, 0, 0.5], ["O", "24i", 0.0967, 0.3725, 0.6464], ["Br", "2a", 0, 0, 0]], "relaxed_in": "r²SCAN", "starting_structure": "a calculated one from the Materials Project", "slab": {"atoms": 230, "thickness_A": 17.5, "surface_cell": {"a": 12.09, "b": 14.81, "gamma": 90.0}}}, "values": {"mean_surface_energy_J_per_m2": 1.19, "ionisation_energy_eV": [7.95, 8.0], "electron_affinity_eV": [3.2, 3.24], "ionisation_energy_hse06_eV": [8.49, 8.53], "electron_affinity_hse06_eV": [2.88, 2.92], "filled_surface_states_above_valence_top_eV": 1.38, "empty_surface_states_below_conduction_bottom_eV": 0.44, "mean_tensile_surface_stress_averaged_over_directions_N_per_m": -0.2, "outer_atoms_move_out_from_slab_middle_A": [{"O": -0.09}, {"O": 0.08}]}, "ground_state": {"method": "r²SCAN", "program": "dft", "energy_above_hull_meV_per_atom": 0, "magnetic_order": "none"}, "notes_on_the_results": {"notes": ["Relaxing moves Li atoms by up to 1.2 Å, so the values are of a face that has rearranged, and may no longer end as it was cut."]}, "run_times": {"this_property": ["The learned potential PET-OMat, first guess at the structure, which DFT may not use (46 atoms): 10 s on 4 vCPUs (AMD EPYC).", "The learned potential PET-OMat, screening and relaxations of candidate slabs, 8 runs: from 7 s (at most 128 atoms) to 7.9 min (at most 200 atoms, 6 faces) on 16 vCPUs, summing to 28 min.", "r²SCAN single point, 22 runs: from 20 s (46 atoms, 72 k-points) to 22 min (230 atoms, 21 k-points, cell with vacuum) on 16 vCPUs, summing to 88 min.", "r²SCAN single point, 4 runs (46 atoms): from 36 s (24 k-points) to 84 s (28 k-points) on 4 vCPUs (Intel Xeon), summing to 4.0 min.", "r²SCAN relaxation in a fixed cell, 7 runs (cell with vacuum): from 39 s (92 atoms, 4 k-points, 7 steps) to 10 min (230 atoms, 4 k-points, 8 steps) on 16 vCPUs, summing to 25 min.", "r²SCAN single point with band energies, 3 runs (cell with vacuum): from 3.5 min (230 atoms, 4 k-points, bands at 12 k-points) to 4.4 min (138 atoms, 6 k-points, bands at 17 k-points) on 16 vCPUs, summing to 12 min.", "r²SCAN single point with band energies (46 atoms, 3×3×3 k-mesh, bands at 1 k-point): 25 s on 4 vCPUs (Intel Xeon).", "HSE06 single point with band energies (46 atoms, 3×3×3 k-mesh, bands at 1 k-point): 30 s on 32 vCPUs (Intel Xeon).", "HSE06 single point, 3 runs (cell with vacuum): from 2.6 min (92 atoms, 2 k-points) to 9.2 min (92 atoms, 6 k-points) on 16 vCPUs (Intel Xeon), summing to 15 min.", "Together these used 45 vCPU-hours.", "These runs were for 6 cuts of its faces together."]}}